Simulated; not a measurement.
{"step": "MoCl4* → MoCl3* + Cl*", "covered_by": "Si*, 12 in the cell, or 8.9 a nm²", "face": "Mo₃Si(110)", "about": "Part of a network of reactions for the thermal atomic layer deposition of Mo3Si on itself. The slab was cut from the crystal at rev-vdW-DF2's lattice (a = 4.891 Å), and is 6.7 Å thick, with its lowest 44% of atoms held and Si outermost. In rev-vdW-DF2 it had the lowest surface energy of 15 endings of 5 low-index faces that aren't polar, each in its smallest cell, at chemical potentials midway between those of the film's equilibria with its two neighbouring solids. In rev-vdW-DF2's tests of this slab with Cl, CO and an adatom, a finer k-mesh than the energies' moved an energy of adsorption by up to 0.008 eV (0.5%), a wider cell (where the site was the same) by 0.005 eV (0.3%), and more held layers by 0.05 eV (3.1%), where the percentages are of those energies' mean size.", "method": "Plane-wave PAW DFT in our DFT code. rev-vdW-DF2 made the structures and vibrations, from starts that learned potentials proposed, and r²SCAN+rVV10, optB88-vdW and RPBE are single points on those structures. optB88-vdW is close kin to rev-vdW-DF2, so their agreement shows little. RPBE has no dispersion, so it binds large fragments too weakly, to the slab and to each other. A star marks what is adsorbed. Energies are electronic, with no zero-point energy unless they say so. PET-MAD ran with D3 dispersion. The slab is Mo48Si24, with its lowest 32 atoms held, in a cell of 1.35 nm² by 25 Å, with a dipole correction. Its k-mesh is 2×2 shifted for structures and 3×3 shifted for energies, which are extrapolated from a Gaussian smearing of 0.2 eV. Each energy had a search for lower electronic states. rev-vdW-DF2's also tested for a magnet, and the other methods have spin only where it found one. In a bond or a structure the slab's atoms are marked (s) and the layer's (l), and z is from the slab's highest atom under the layer alone. Atoms count as bonded within 1.22 times the sum of their covalent radii plus 0.1 Å, and hollows of different stacking aren't told apart. Wavenumbers are with the slab held still, so by the reduced mass the stretch of a bond to one of its atoms is too low, by up to about half where that atom is much the lighter. The layer is held still too, so the stretch of a heavy atom's bond to one of its light atoms can be several times too low. The layer serves as the surface. Its atoms stay near their places in the lowest arrangement found in which all touch the slab, and none of the slab's moves by over about 1.8 Å. Each energy is taken against that layer alone. Whatever the equation names is added to the whole layer. Whether such a layer would form, or last at a process's temperature, isn't tested here. Each reactant and product is at its lowest found, in a cell of its own with the whole layer.", "the_layer_alone_in_rev-vdW-DF2": {"copies_by_their_bonds": {"Si to 3 Mo and 2 Si": 6, "Si to 2 Mo and 2 Si": 4, "Si to 3 Mo and 1 Si": 2}, "contacts_of_bonding_length_between_copies": {"Si–Si": 9}}, "search": "The learned potential PET-MAD began 18 scans and 40 guesses with the bonds half made, and refined the lowest. DFT tried 2 of its lowest paths, and a lower one may exist. Moves between sites are taken to be faster than the step.", "known_errors": ["Against 15 barriers of small molecules on Ru, Rh, Ir and NiAl, derived from measurements (three are those of functionals that match molecular beams, one of them RPBE), the mean absolute error was 0.41 eV (46% of the mean size) in rev-vdW-DF2, 0.50 (55%) in r²SCAN+rVV10, 0.35 (39%) in optB88-vdW and 0.16 (18%) in RPBE. On average rev-vdW-DF2 put the 7 from the gas 0.56 eV (77%) too low, the 5 splittings on the surface 0.29 eV (31%) too low and the 3 recombinations 0.28 eV (22%) too high. In rev-vdW-DF2, 29 differences between them of over 0.2 eV (0.87 on average) were 58% off, and 86% had the right sign. So rev-vdW-DF2 missed our pass mark (0.2 eV and 25%, with differences under 50% off and 85% right in sign). RPBE met it. Trends between faces are barely tested. No measured case had a halogen, a precursor or a large ligand, or was on Mo or a silicide.", "In all 26 whole reactions that were checked against tabulated enthalpies (of metal halides, carbonyls and RuO₄), all four methods put the way from the gaseous precursor to the film too far uphill, by a mean 1.6 to 1.9 eV a molecule (47% to 57% of the mean size). Their spread doesn't show this error, and how it's shared among the steps is unknown.", "That check is of clean faces. Among spectators only two values were checked, water's binding among O on Ru and CO's barrier to burning among O on Rh (with 0.44 of a layer, against the measured 0.5), and the mean absolute error was 0.18 eV (20% of the mean size) in rev-vdW-DF2, 0.33 (37%) in r²SCAN+rVV10, 0.18 (21%) in optB88-vdW and 0.27 (30%) in RPBE. These are too few for a pass.", "A lower arrangement may exist. A fragment that is no step's reactant has seldom had such a start.", "Of 161 random states and tops on covered faces, a search twice as long from another seed found one lower by over 0.1 eV for 29 (18%), by 1.12 eV at most, and only a higher one for 25. It found one for 1 of the 2 that had none.", "In 14 random cases with no spin in the narrower cells, VASP's r²SCAN+rVV10 gave the saddles' heights over their two ends within 0.008 eV of this program's on average (1.0% of their mean size), and 0.04 eV at worst."], "outcome": "In DFT a rough band between a minimum of the reactants and one of the products showed no saddle above both, so the top is the highest minimum on it.", "top_above_the_reactants_eV": {"covered": {"rev-vdW-DF2": 0.0, "r²SCAN+rVV10": 0.08, "optB88-vdW": -0.03, "RPBE": 0.02, "range": "0.11 eV, of values near zero (0.11 eV without RPBE)"}, "clean": {"rev-vdW-DF2": 0.12, "r²SCAN+rVV10": 0.12, "optB88-vdW": 0.17, "RPBE": 0.19}}, "top_above_the_free_molecule_eV": {"covered": {"rev-vdW-DF2": -2.28, "r²SCAN+rVV10": -2.19, "optB88-vdW": -2.15, "RPBE": -0.5, "range": "1.78 eV, 100% of their mean size (0.13 eV without RPBE)", "signs": "agree"}, "clean": {"rev-vdW-DF2": -3.16, "r²SCAN+rVV10": -2.86, "optB88-vdW": -3.04, "RPBE": -1.25}}, "rise_of_the_top_from_the_clean_face_eV": {"rev-vdW-DF2": 0.88, "r²SCAN+rVV10": 0.67, "optB88-vdW": 0.88, "RPBE": 0.75, "range": "0.21 eV, 26% of their mean size (0.21 eV without RPBE)", "signs": "agree"}, "rates": {"about": "By transition-state theory, at kT/h over the highest in free energy of the top and the two sides, with no tunnelling, diffusion or count of equivalent paths. Where two fragments meet, a constant is per site, and is to be multiplied by both coverages. The adsorbate's atoms vibrate harmonically on a rigid slab, with imaginary modes and those under 50 cm⁻¹ raised to that, which understates the entropy of what is loosely bound. They leave out the layer's own vibrations and the entropy of its arrangements. The products apart have no energy here, so no rise to them is counted.", "°C": [200, 300, 400], "forward": {"rev-vdW-DF2_zero_point_change_to_the_top_eV": -0.01, "rev-vdW-DF2_prefactor_over_the_top_at_300_°C_per_s": "2.6e+13", "log10_rate_constant_per_s": {"rev-vdW-DF2": [13.0, 13.1, 13.1], "r²SCAN+rVV10": [12.5, 12.8, 12.9], "optB88-vdW": [13.0, 13.1, 13.1], "RPBE": [13.0, 13.1, 13.1], "range": [0.5, 0.3, 0.2], "range_without_RPBE": [0.5, 0.3, 0.2]}}, "from_the_gas": {"about": "Of an ideal gas that is trapped at every collision, and then either leaves or takes this step, on 15 sites a nm².", "collisions_per_site_and_s_at_10_Pa": [5200.0, 4800.0, 4400.0], "log10_chance_per_collision": {"rev-vdW-DF2": [0.0, 0.0, 0.0], "r²SCAN+rVV10": [0.0, 0.0, 0.0], "optB88-vdW": [0.0, 0.0, 0.0], "RPBE": [-0.8, -1.4, -1.8], "range": [0.8, 1.4, 1.8], "range_without_RPBE": [0.0, 0.0, 0.0]}}}, "in_rev-vdW-DF2": {"apart": {"MoCl4*": "Mo to 1 Mo and 4 Si; Cl to 1 Si (×3)", "Cl*": "Cl to 1 Si"}, "along_the_path": {"before": {"eV_against_the_top_on_the_structures_mesh": 0.0, "parting_Mo1–Cl3_Å": 2.78, "bonded": "Mo to 2 Mo and 4 Si; Cl to 1 Si (×3)"}, "top": {"eV_against_the_top_on_the_structures_mesh": 0.0, "parting_Mo1–Cl3_Å": 2.78, "bonded": "Mo to 2 Mo and 4 Si; Cl to 1 Si (×3)"}, "after": {"eV_against_the_top_on_the_structures_mesh": -0.93, "parting_Mo1–Cl3_Å": 3.81, "bonded": "Mo to 2 Mo and 5 Si; Cl to 1 Si (×3)"}}, "at_the_top": {"bonds_to_the_slab_Å": {"Mo1–Si(s)": [2.45], "Mo1–Si(l)": [2.48, 2.67, 2.77], "Mo1–Mo(s)": [2.99, 3.27], "Cl2–Si(l)": [2.28], "Cl3–Si(l)": [2.23], "Cl4–Si(l)": [2.32]}, "own_bonds_Å": {"Mo1–Cl2": 2.79, "Mo1–Cl3": 2.78, "Mo1–Cl4": 2.67, "Mo1–Cl5": 2.38}, "bader_charge_e": -1.64, "bader_charges_e": {"Mo1": 0.8, "Cl2": -0.64, "Cl3": -0.67, "Cl4": -0.6, "Cl5": -0.52}, "work_function_eV": {"the_layer_alone": 4.97, "with_it": 5.36}, "wavenumbers_cm-1": "46 66 75 92 102 121 131 145 163 174 206 229 236 270 306", "structure_Å": "Mo1 0.00 0.00 2.01; Cl2 1.32 -2.00 3.44; Cl3 2.57 0.68 2.82; Cl4 -0.22 2.21 3.49; Cl5 -1.82 -0.60 3.43; Mo(s) 1.14 -1.01 -0.57; Mo(s) 0.22 2.01 -0.57; Si(s) -1.34 -0.11 -0.04; Si(l) -0.43 -2.39 0.91; Si(l) -1.34 2.01 1.48; Si(l) 2.47 -1.20 1.64"}}, "doubts": ["Some of these results are doubtful; see the notes after them."], "notes_on_the_results": {"doubts": ["On PET-MAD 41 of 112 starts of MoCl4* on the clean face broke up, so it may split as it lands. Its state is only the lowest that stayed whole."]}, "run_times": ["a search for a fragment's layers with the learned potential PET-MAD (104 atoms): 2,033 s on 16 vCPUs (AMD EPYC).", "anneals by molecular dynamics, and relaxations with a learned potential, and not DFT (84 atoms): 94 s on one shared H100.", "relaxations with a learned potential, and not DFT (84 atoms): 1 s on one shared H100.", "rev-vdW-DF2 relaxation of a slab in our DFT code, 5 runs (84 atoms): 54 to 101 s each on 16 vCPUs (AMD EPYC, Intel Xeon).", "rev-vdW-DF2 single point on a slab in our DFT code, with a search for lower electronic states, 4 runs (84 to 89 atoms): 22 to 727 s each on 16 vCPUs (AMD EPYC, Intel Xeon).", "a search for a fragment's poses with the learned potential PET-MAD (89 atoms): 954 s on 16 vCPUs (AMD EPYC).", "a search for a step's saddles with the learned potential PET-MAD (89 atoms): 1,200 s on 16 vCPUs (Intel Xeon).", "rev-vdW-DF2 search for a saddle and its ends in our DFT code, with the learned potential PET-MAD choosing the steps (89 atoms): 3,277 s on 16 vCPUs (AMD EPYC).", "r²SCAN+rVV10 single point on a slab in our DFT code, with a search for lower electronic states, 2 runs (84 to 89 atoms): 233 to 405 s each on 16 vCPUs (Intel Xeon).", "optB88-vdW single point on a slab in our DFT code, with a search for lower electronic states, 2 runs (84 to 89 atoms): 70 to 125 s each on 16 vCPUs (Intel Xeon).", "RPBE single point on a slab in our DFT code, with a search for lower electronic states, 2 runs (84 to 89 atoms): 61 to 148 s each on 16 vCPUs (Intel Xeon).", "rev-vdW-DF2 force constants of an adsorbate by finite differences in our DFT code (89 atoms): 1,309 s on 16 vCPUs (Intel Xeon)."]}